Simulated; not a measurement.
{"formula": "Ca3Ni4Ga4", "space_group": "I-43m", "property": "vacancy", "of": {"defect": "Ni vacancy", "ends_as": "Ga on Ni's site beside a vacancy of Ga", "charge": 0}, "method": {"name": "r²SCAN supercell, relaxed in a fixed cell", "program": "dft", "known_error": "In 25 pure metals the vacancy's energy was 0.3 eV from the measured one on average and up to 1.1 eV off; no alloy or metallic compound was checked, and of magnetic compounds only two oxides, whose O vacancies were 0.3 and 0.9 eV too high."}, "notes": ["It is in a supercell of 55 atoms that repeats every 10.4 Å.", "In the compound the chemical potential of Ni is at most its element's, and wherever it is lower, the vacancy costs less by as much."], "values": {"formation_energy_with_its_atom_put_in_its_element_eV": 1.52, "the_same_with_no_atom_moved_eV": 1.67, "element_as": "ferromagnetic fcc Ni (space group Fm-3m)", "change_of_net_moment_muB": 0.0}, "structure": {"cell": {"a": 7.327}, "sites": [["Ca", "6b", 0, 0.5, 0.5], ["Ni", "8c", 0.1227, 0.1227, 0.1227], ["Ga", "8c", 0.3054, 0.3054, 0.3054]], "relaxed_in": "r²SCAN", "starting_structure": "a calculated one from the Materials Project"}, "ground_state": {"method": "r²SCAN", "program": "dft", "energy_above_hull_meV_per_atom": 0, "magnetic_order": "none"}, "notes_on_the_results": {"notes": ["Relaxing moves the nearest atoms: 4 Ga by between 2.07 Å inwards and 0.09 Å outwards; 3 Ni by 0.03 Å inwards on average. One Ga atom moves into the empty site and leaves its own, so the defect is an antisite beside a vacancy of Ga. The distances that shorten by 0.4 Å or more, to under 3.6 Å, are 3 Ga–Ga from 3.84 to 2.62 Å and 3 Ga–Ni from 4.63 to 2.72 Å.", "A learned potential (PET-OMat) gave DFT its first guess. It also pushed the atoms around this vacancy to look for other minima, and the lowest that it reached in that way led DFT to the form that counts. Such a search can miss a still lower one. Also relaxed: the same site from its first guess, 0.10 eV higher (its largest move is Ga's 0.09 Å)."]}, "run_times": {"this_property": ["The learned potential PET-OMat, relaxations of a supercell with a vacancy (54 atoms, 1 defect position): 72 s on 16 vCPUs (AMD EPYC).", "r²SCAN relaxation in a fixed cell (54 atoms, 16 k-points, 4 steps): 1.9 min on 4 vCPUs (Intel Xeon 6975P-C).", "r²SCAN relaxation in a fixed cell, 2 runs (16 k-points): 42 s (55 atoms, 5 steps) and 46 s (54 atoms, 4 steps) on 16 vCPUs (AMD EPYC).", "r²SCAN single point, 5 runs: from 60 s (11 atoms, 980 k-points) to 9.0 min (54 atoms, 196 k-points) on 16 vCPUs, summing to 18 min.", "r²SCAN single point, 2 runs (54 atoms, 16 k-points, spin-polarised): 5 s each on one H100 GPU.", "r²SCAN single point, 2 runs: 10 s (11 atoms, 80 k-points) and 86 s (54 atoms, 16 k-points) on 4 vCPUs (Intel Xeon 6975P-C).", "Together these used 5.7 vCPU-hours and 9 s of an H100.", "Its runs, timed or not, include those on the perfect crystal, but not any shared ones behind its element's energy."]}}